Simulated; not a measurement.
{"formula": "NaTcF5", "space_group": "C2/c", "property": "orbital make-up of the electronic states", "method": {"name": "r²SCAN, with Löwdin's projections of the states", "program": "our DFT code", "known_error": "In our tests on 61 crystals, our DFT code and VASP agreed within 0.05 eV on a centre and 1 point on a share nine times in ten, but another choice of orbitals often changes a share by 10 to 60% of itself, and typically moves a centre by 0.1 eV, or by 0.3 for an early metal's d and 0.7 for a metal's p."}, "notes": ["Our DFT code projects the states on free atoms' orbitals, made orthogonal by Löwdin's method, and our own script averages over energy, so counts and shares are approximate.", "A shell's centre is the mean energy of the middle 80% of its filled states, over all its element's atoms, and its marks are the means around their 10% and 90% points. Its count includes its share of the bonds, so a formally empty shell has one too.", "What a shell has below the lowest energy that is counted, as in the 2s bands of N, O and F, is left out, so its count can be short.", "Energies are from the valence-band top, and states are counted down to −12 eV. A shell may have gaps between its marks, so its centre is a mean and needn't be a level. Weight in a distant band can pull a mark far out, and the centre too.", "The shares of the highest filled and the lowest empty state are means over any states that are degenerate with them. Those within 0.3 eV can differ, since a flatter band nearby can outweigh that state.", "The rest of the states lies in shells that aren't named, such as most elements' outer s, or in no orbital, as between the atoms. Most metals' empty p shells aren't projected on, so their neighbours' counts and shares take in part of that weight.", "The remaining notes are on the crystal's structure and ground state.", "r²SCAN can choose the wrong magnetic order, or give one to a crystal that really has none."], "caution": "The crystal's structure or ground state is in some doubt; see the notes after the results.", "values": {"filled_shells": {"Tc 4d": {"electrons_per_atom": 4.5, "centre_eV": -3.59, "lower_mark_eV": -7.0, "upper_mark_eV": -0.2}, "F 2p": {"electrons_per_atom": 5.6, "centre_eV": -4.35, "lower_mark_eV": -6.6, "upper_mark_eV": -2.8}}, "shares_within_0.3_eV_of_the_valence_band_top_percent": {"Tc 4d": 61, "F 2p": 38, "the rest": 2}, "shares_within_0.3_eV_of_the_conduction_band_bottom_percent": {"Tc 4d": 82, "F 2p": 15, "the rest": 3}, "shares_of_the_highest_filled_state_percent": {"Tc 4d": 60, "F 2p": 39, "the rest": 1}, "shares_of_the_lowest_empty_state_percent": {"Tc 4d": 81, "F 2p": 13, "the rest": 6}}, "structure": {"cell": {"a": 9.079, "b": 6.619, "c": 7.741, "beta": 115.23}, "sites": [["Na", "4e", 0, 0.4755, 0.25], ["Tc", "4a", 0, 0, 0], ["F", "4e", 0, 0.0711, 0.25], ["F", "8f", 0.0215, 0.2858, 0.9733], ["F", "8f", 0.2308, 0.0321, 0.6218]], "relaxed_in": "r²SCAN", "starting_structure": "a calculated one from the Alexandria database"}, "ground_state": {"method": "r²SCAN", "program": "our DFT code", "energy_above_hull_meV_per_atom": 14, "magnetic_order": "antiferromagnetic"}, "notes_on_the_results": {"notes": ["The remaining notes are on the crystal's structure and ground state.", "Without a U, the gap in r²SCAN of a compound with moments on an open d shell can be several times too narrow."]}, "run_times": {"this_property": ["Our DFT code, r²SCAN single point with density of states (14 atoms, 100 k-points, 968-point k-mesh for the density of states, spin-polarised): 2.0 min on 16 vCPUs (Intel Xeon)."]}}